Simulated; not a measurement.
{"formula": "YPd2Sn", "space_group": "Fm-3m", "property": "surface energy and work function", "of": {"face": "(1 0 0)", "terminations": ["2 Pd, with YSn at 1.69 Å beneath it as cut", "YSn, with 2 Pd at 1.69 Å beneath it as cut"]}, "method": {"name": "r²SCAN on a slab", "program": "dft", "known_error": "In our r²SCAN tests, work functions were 0.2 eV too low on average and up to 0.7 (37 faces of 16 crystals), and five elements' mean surface energies within 21% of measurement; compounds' are untested."}, "notes": ["The surface stress is rough: in our test on one face of a metal, it went from 0.8 to 1.9 N/m with the mesh and the thickness.", "The cut breaks 17.5 Pd–Sn (2.92 Å), 17.5 Y–Pd (2.92 Å), 8.8 Pd–Pd (3.38 Å) and 8.8 Y–Sn (3.38 Å) bonds per nm², for the two new faces together.", "The slab's two sides differ, so its energy and stress are their means, and any pair of numbers is in the order of the terminations.", "The slab is bare and stoichiometric. A learned potential (PET-OMat) chose its cut and starting positions, from which r²SCAN relaxed it, with its middle held. A reconstruction may have been missed, and no other thickness was tried.", "The values leave out spin–orbit coupling.", "The remaining notes are on the crystal's structure and ground state.", "A real form can lie above another if it is made at high pressure or temperature. DFT can also misrank two forms, as r²SCAN puts rutile above anatase, and hcp Co above bcc."], "caution": "Some of these results are doubtful; see the notes after them.", "values": {"mean_surface_energy_J_per_m2": 1.26, "work_function_eV": [4.48, 3.31], "mean_tensile_surface_stress_averaged_over_directions_N_per_m": 1.4, "outer_atoms_move_out_from_slab_middle_A": [{"Pd": -0.26}, {"Y": 0.03, "Sn": -0.07}]}, "structure": {"cell": {"a": 6.752}, "sites": [["Y", "4a", 0, 0, 0], ["Pd", "8c", 0.25, 0.25, 0.25], ["Sn", "4b", 0.5, 0.5, 0.5]], "relaxed_in": "r²SCAN", "starting_structure": "a measured one from the Crystallography Open Database", "slab": {"atoms": 20, "thickness_A": 16.9, "surface_cell": {"a": 4.77, "b": 4.77, "gamma": 90.0}}}, "ground_state": {"method": "r²SCAN", "program": "dft", "energy_above_hull_meV_per_atom": 27, "magnetic_order": "none"}, "notes_on_the_results": {"notes": ["Another cut of this face, which the learned potential puts about as low or lower, wasn't calculated to the end or failed a check.", "The remaining notes are on the crystal's structure and ground state.", "The crystal lies 27 meV per atom above another structure of this formula, one built by analogy with a form of YPt₂Sn, in space group P6_3/mmc."]}, "run_times": {"this_property": ["The learned potential PET-OMat, first guess at the structure, which DFT may not use (4 atoms): 8 s on 4 vCPUs (Intel Xeon).", "The learned potential PET-OMat, screening and relaxations of candidate slabs, 3 runs (at most 112 atoms): from 32 s (1 face) to 75 s (8 faces) on 16 vCPUs, summing to 2.4 min.", "r²SCAN relaxation in a fixed cell, 6 runs (cell with vacuum): from 20 s (20 atoms, 64 k-points, 4 steps) to 92 s (40 atoms, 32 k-points, 7 steps) on 16 vCPUs (AMD EPYC), summing to 4.7 min.", "r²SCAN single point, 6 runs: from 32 s (4 atoms, 2,448 k-points) to 5.0 min (28 atoms, 96 k-points, cell with vacuum) on 4 vCPUs, summing to 9.8 min.", "r²SCAN single point, 5 runs (cell with vacuum): from 22 s (16 atoms, 144 k-points) to 74 s (40 atoms, 72 k-points) on 16 vCPUs (AMD EPYC), summing to 3.7 min.", "Together these used 3.5 vCPU-hours.", "These runs were for 6 cuts of its faces together."]}}